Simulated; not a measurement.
{"film": "amorphous In–Ga–Zn oxide (In:Ga:Zn = 1:1:2)", "defect": "an oxygen vacancy", "series": "Oxygen vacancies in amorphous In–Ga–Zn oxide (In:Ga:Zn = 1:1:2), from site to site", "method": "Plane-wave PAW DFT in our DFT code, at the one k-point (¼, ¼, ¼) and at the film's own fixed lattice. r²SCAN found the structures, with the middle of a smooth cutoff at 330 eV in the searches and then at 540 eV. HSE06, DD-PBE0 and HISS are single points at those structures, at 510 eV. DD-PBE0 has 1/ε∞ = 0.28 of exact exchange, by the film's calculated ε∞, and HISS is a double range-separated hybrid. An even number of electrons was relaxed without spin, and then tested for a lower magnetic state in r²SCAN, but in the hybrids only at saddles with a narrow gap. \"HSE06, relaxed\" is no single point, but has each structure converged again in HSE06. At each charge DFT relaxed starting structures about the site, and for a full shell that stayed there a learned potential proposed more. The lowest form at the site was taken, which needn't be the lowest in the cell. Where hops were searched, it then settled, step by step, into any lower minimum that it reaches with its electrons kept, either over less than 0.2 eV or, if that minimum is no hop away, by a way no higher than its lowest hop. Values are for the settled form unless they say otherwise. A vacancy lies at that O site of the perfect film which is left over when all O are matched to those by the least movement, so it can move while trapped electrons stay on some of the same metals. An ionised one often settles at another site, and its main level then includes that move. Annealing, which wasn't done, would let an ionised one find lower sites and the glass close up further about it, and so raise its levels. A formation energy has the Fermi level at the conduction edge, counts O from ½O₂ and H from ½H₂ at rest, and has Kumagai and Oba's correction for a charge's images. A level (q/q′) is the Fermi level at which those charges tie. Levels are counted from the same method's conduction edge in the perfect cell, with its atoms at rest, so a negative one is in the gap and a positive one in the band. That edge is at Γ, from a 2×2×2 mesh. Electrons that spread over more than a quarter of the atoms are the band's, and give no value. Atoms' shares and charges, lengths and harmonic wavenumbers are r²SCAN's. A free energy adds the ideal gas and three modes for each atom that comes or goes, and no other change in the film's vibrations or edges. To see whether the glass itself had relaxed, each full shell's form was undone, with any missing O put back in the best of up to 25 holes. A form one hop away wasn't, and may include such a gain. It's the end of one of the lowest few hops, and others may end lower. In, Ga and Zn count as bonded to O within 2.65, 2.35 and 2.5 Å, and to H within 2.45, 2.2 and 2.25. A bond to O is broken or made if it passes that by 0.15 Å on both sides. Coordinates are in Å from the O, the vacant site, the H or the middle of two H.", "film's_making": "The film is modelled by 8 cubic, periodic and stoichiometric cells of 162 atoms, with no surface and no hydrogen of their own. A learned potential cooled each from a melt, at 30 K/ps from 1,900 to 700 K, at no pressure. Most compositions were cooled more slowly, but those like this one then tend to crystallise. r²SCAN relaxed the cells to zero pressure, though a cube keeps a shear stress of about 1 GPa, and aged them: it put a vacancy (neutral, and +2) or a proton at each O, or a hydride beside each metal atom, relaxed, undid that and relaxed again, and kept any form that was over 0.04 eV lower with no O–O or metal–metal bond. A wider search can still find lower ones. A sputtered or ALD film isn't made so, and its structure may differ.", "known_errors": "At 34 sites r²SCAN's search was repeated with twice the effort and another seed. Of their 60 forms, 49 kept their energy within 0.05 eV. Seven came out lower, by up to 0.4 eV (about 30% of r²SCAN's gap), and four higher, by up to 0.75. Forms in five compositions were relaxed again in cells eight times as large, in r²SCAN at the lower cutoff and with no new search. Some bare vacancies then gave their electrons to the band, and fell by 0.4 to 1.5 eV (30% of r²SCAN's gap or more), so the small cell can hold forms that a film wouldn't. They were all three neutral ones whose filled level lay within 0.3 eV of the conduction edge, three of 13 from there to 0.7, and seven of nine at +1 within 0.6, but none of 13 deeper forms. With electrons kept at the defect, 39 levels moved by 0.05 eV (root mean square; 4% of that gap), and 81 formation energies by 0.06, but 20 others, in which more than five atoms move over 0.5 Å, by 0.18 (15%). At the same structures, 16 r²SCAN levels differed in VASP by 0.04 eV, and 40 formation energies by 0.07 (root mean squares; 3 and 5% of the gap). From each method's conduction edge, 29 levels lay on average 0.57 eV higher in r²SCAN than in the RPA with G₀W₀'s edge, and 0.40 higher in HSE06 (19 and 14% of G₀W₀'s gap). DD-PBE0's and HISS's differed from the RPA's by 2 and 5% of it (root mean squares), though their gaps are 17% wider. Where the ionised vacancy barely stays at its site, how far it settles depends on the search. ", "lab_check": "We found no measured thermodynamic level or formation energy of this defect in an amorphous film, so those and their trends with composition are unchecked. In crystalline ZnO, each method makes the vacancy deep, with no stable +1 charge, as is observed. Its filled level's depth there was 32% (1.0 eV) less than its absorption peak's energy in HSE06, which misses our bar of 0.8 eV, and 9 to 11% less in DD-PBE0 and HISS. With no bar set, 53 neutral vacancies' filled levels in amorphous InGaZnO₄ were compared with the mean optical depths of states in two sorts of transistor, which were put down to vacancies only by comparison with DFT. On average HSE06's were 17 and 31% too shallow, DD-PBE0's 36 and 13% too deep, and HISS's within 15%. HSE06's gap of amorphous InGaZnO₄ is 21% under measured ones, and DD-PBE0's and HISS's are 8 to 9% over.", "cell": {"atoms": "In18 Ga18 Zn36 O90", "side_Å": 12.61, "film's_density_g/cm³": 5.67}, "site": "cell 3, site 87 (Ga2Zn), an O that was chosen at random, apart from its cell's others", "that_O_in_the_perfect_film": {"its_metals_(and_how_many_O_each_has)": "Ga at 1.84 Å (4 O), Ga at 1.86 Å (5 O), Zn at 2.04 Å (4 O)", "Bader_charge_e": -1.31, "electron's_potential_energy_over_the_mean_at_O_eV": -0.14, "atoms_within_3.5_Å_xyz": "O 0.00 0.00 0.00; Ga 0.95 1.38 -0.76; Ga -0.30 -1.62 -0.86; Zn -1.44 0.08 1.45; O -2.01 -1.63 0.61; O 1.25 -1.45 -2.20; O 2.72 1.36 -0.13; O 0.58 3.01 0.00; O 0.88 1.53 -2.59; O -2.29 1.87 1.14; Zn -0.53 2.71 1.59; O 0.43 -3.16 -0.21; O -1.69 -1.88 -2.03; O -0.11 1.47 3.05"}, "cell's_gap_eV": {"r²SCAN": 1.29, "HSE06": 2.4, "DD-PBE0": 3.38, "HISS": 3.33, "HSE06, relaxed": 2.46}, "calculated_static_permittivity_in_the_correction": 11.5, "charges": [{"charge": "+2", "starting_structures": "28, of which 4 went to another place or bonding", "film's_change": {"furthest_move": "Ga by 1.33 Å", "move_over_0.5_Å": "2 Ga and 1 O", "bonds_broken": "1 In–O and 1 Ga–O", "bonds_made": "2 Ga–O"}, "atoms_within_3.5_Å_xyz": "Ga -0.40 -1.83 -0.92; O 1.03 -0.93 -1.73; O -1.70 -1.49 0.53; Zn -1.65 0.06 1.70; O 0.55 3.01 -0.06; Zn -0.47 2.63 1.53; O -2.28 1.81 1.13; Ga 1.70 2.33 -1.30; O 2.90 1.42 -0.22; O -0.21 1.34 3.02; O 0.44 -3.28 -0.26; O -1.79 -2.01 -2.06; O 0.85 1.79 -2.78; O 2.98 -1.57 0.66; Zn 2.85 -1.52 -1.23; Ga 1.07 0.05 -3.29", "formation_energy_eV": {"r²SCAN": 3.51, "HSE06": 3.71, "DD-PBE0": 4.56, "HISS": 4.65, "HSE06, relaxed": 3.81}, "of_which_the_images'_correction_in_r²SCAN_eV": 0.44, "a_lower_form_one_hop_away": {"hop": "the vacancy moves", "barrier_in_r²SCAN_eV": 0.59, "formation_energy_eV": {"r²SCAN": 2.77, "HSE06": 3.06, "DD-PBE0": 3.93, "HISS": 4.0, "HSE06, relaxed": 3.18}}}, {"charge": "+1", "starting_structures": "4, of which 4 gave electrons to the conduction band", "no_form": "r²SCAN found none here, and the hybrids weren't tried."}, {"charge": "0", "starting_structures": "33, of which 6 gave electrons to the conduction band", "trapped_electrons": {"of_the_highest_filled_level": "Ga with 3 O has 11% (and gains 0.63 e), Ga with 4 O has 11% (and gains 0.61 e)", "closest_of_those_metals": "Ga–Ga at 2.68 Å, against 3.25 in the perfect film"}, "film's_change": {"furthest_move": "Zn by 0.56 Å", "move_over_0.5_Å": "1 Zn", "bonds_made": "1 Zn–O"}, "atoms_within_3.5_Å_xyz": "Ga 0.82 1.11 -0.76; Ga -0.22 -1.36 -0.79; Zn -1.66 0.08 1.75; O -1.86 -1.47 0.62; O 0.51 2.82 -0.06; O 2.63 1.28 -0.13; O 0.44 -3.01 -0.23; O -1.57 -1.79 -2.02; O 0.94 1.48 -2.60; Zn -0.56 2.67 1.58; O -2.34 1.83 1.16; O 1.44 -1.61 -2.41; O -0.22 1.34 3.01", "trapped_electrons'_Kohn–Sham_level_eV": {"r²SCAN": -1.29, "HSE06": -2.03, "DD-PBE0": -2.94, "HISS": -2.69, "HSE06, relaxed": -2.04}, "formation_energy_eV": {"r²SCAN": 4.18, "HSE06": 4.12, "DD-PBE0": 4.2, "HISS": 4.64, "HSE06, relaxed": 4.13}}], "level_(+2/0)_from_the_conduction_edge_eV": {"r²SCAN": 0.33, "HSE06": 0.21, "DD-PBE0": -0.18, "HISS": -0.01, "HSE06, relaxed": 0.16}, "that_level_with_the_lower_forms_one_hop_away_eV": {"r²SCAN": 0.7, "HSE06": 0.53, "DD-PBE0": 0.13, "HISS": 0.32, "HSE06, relaxed": 0.47}, "stable_charge_at_the_conduction_edge,_before_any_hop": {"r²SCAN": "+2", "HSE06": "+2", "DD-PBE0": "0", "HISS": "0", "HSE06, relaxed": "+2"}, "those_methods_agree_on_it": false, "notes": ["In DD-PBE0 and HISS, the other charge is the stable one after that hop."], "note_on_the_runs": "A run of rough relaxations has up to four, with the time of all and the steps of the longest.", "run_times": ["rough r²SCAN relaxations of a search, in our DFT code, 27 runs (161 to 162 atoms): 47 to 646 s each on 8 vCPUs (AMD EPYC, Intel Xeon).", "relaxations with a learned potential, and not DFT, 2 runs (161 atoms): 4 to 7 s each on one shared H100.", "r²SCAN relaxation and single point, in our DFT code, 3 runs (161 to 162 atoms): 167 to 206 s each on 8 vCPUs (AMD EPYC).", "single points in HSE06, DD-PBE0, HISS, with the search for lower states, in our DFT code, 3 runs (161 to 162 atoms): 35 to 49 s each on one H200.", "HSE06 relaxation and single point, in our DFT code, 3 runs (161 to 162 atoms): 20 to 26 s each on one H200.", "rough r²SCAN relaxations of a search, in our DFT code, 2 runs (161 atoms): 277 to 549 s each on 4 vCPUs (AMD EPYC).", "the molecule O₂ in each method, in our DFT code (2 atoms): 54 s on one H200.", "r²SCAN force constants by finite differences, in our DFT code (162 atoms): 191 s on 8 vCPUs (AMD EPYC).", "single points in r²SCAN, HSE06, DD-PBE0, HISS, with the search for lower states, in our DFT code (162 atoms): 102 s on one H200.", "single points in HSE06, with the search for lower states, in our DFT code (162 atoms): 33 s on one H200."]}